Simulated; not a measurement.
{"material": "amorphous SiO₂/largely crystalline HfO₂ with an oxide layer of 50% Ra and 50% Yb", "family": "dipole layers between amorphous silica and largely crystalline hafnia", "design": {"dopant": "Yb", "codopant": "Ra", "share": 50}, "added_cations_1e14_per_cm2": {"Ra": 3.63, "Yb": 3.63}, "method": "Learned potentials made this structure. NEP89 quenched the two films, and PET-MAD relaxed them, and then, with every mass set to 25 u, melted the middle of the stack at 5000 K, held it at 3200 K for 4.5 ps, cooled it to 1400 K in 9 ps and then to 100 K, and relaxed it. r²SCAN in VASP at 420 eV (PAW, Γ point, dipole correction) then relaxed it for up to 12 steps, towards 0.12 eV/Å. Atoms tagged 0 stayed where the potentials put them, and those tagged 2 moved as one body. A threshold shift is the vacuum step of a blank, which is the same stack with a layer of HfO₂, less this stack's. The learned potential is poor for open 4f shells, so it melted Lu in place of Yb, and only the DFT relaxation tells the two apart. There Yb is trivalent, with its 4f electrons held in the core, so their levels are left out of the gap. Our DFT code has no PAW file of Eu, Gd or Yb with 4f in the core, so VASP calculated these cells. The undoped ones are our DFT code's.", "check_against_measurements": "This method missed its check: for six elements, differences between mean shifts were 0.32 V off, where 0.25 was allowed and predicting no change gives 0.44. That supports a large change's direction, and not its size. The other quantities are unchecked. No measured shift was compared for Ra. No measured shift was compared for Yb.", "limits": "There is no silicon channel, gate metal or fixed charge, and the layer was put at the interface by hand. The potentials have no explicit long-range electrostatics. PET-MAD's energies favour large dipoles more than r²SCAN's do, so it probably exaggerates differences between layers. The slab's free faces can set its gap. The melt's height is fixed by an assumed volume for each oxide, which the added thickness mostly repeats.", "note": "This is one small glass. Its step scatters from glass to glass by 0.6 to 1.2 V, depending on the layer, so only the mean of many is a prediction. A state's shares are of its weight inside VASP's PAW spheres, and another division would give other shares.", "zero_of_the_shifts": "The blank only adds HfO₂ to HfO₂, which should shift nothing, yet its vacuum step lies 0.26 ± 0.05 V from that of the stack with no layer, for an unknown cause. So the zero of these shifts is unsure by about that much, and those from the blank were mostly more negative than the measured ones.", "threshold_shift_of_all_cells_V": {"mean": -0.791, "standard_error": 0.085, "cells": 128, "mean_from_the_stack_with_no_layer": -0.526}, "r2SCAN": {"vacuum_step_hafnia_less_silica_eV": -0.979, "slab_gap_eV": 4.281, "highest_filled_state_shares": {"Si": 0.0, "O": 0.92, "Hf": 0.07, "Ra": 0.01, "Yb": 0.0}, "lowest_empty_state_shares": {"Si": 0.0, "O": 0.13, "Hf": 0.84, "Ra": 0.02, "Yb": 0.01}, "threshold_shift_V": -0.529, "largest_force_left_eV_per_angstrom": 0.365, "dopants": {"Ra": {"effective_coordination_number": 7.13, "oxygen_bond_angstrom": 2.837, "share_of_its_oxygens_on_Si": 0.39, "share_of_its_oxygens_on_Hf": 0.79}, "Yb": {"effective_coordination_number": 4.74, "oxygen_bond_angstrom": 2.169, "share_of_its_oxygens_on_Si": 0.44, "share_of_its_oxygens_on_Hf": 0.56}}, "Si_O_Si_bridges": 42, "oxygens_on_one_Si": 12, "O_O_bonds": 0}, "structure_from_the_learned_potentials": {"cell_angstrom": [10.5, 10.5, 30.0], "elements": "Si O O O O O O Si O Si O O Si O Si Si O O O O O O O Si O Si Si Si O Si O O Si O Si O O O Si Si O O O O O O Si Si O O O O O O Si Si O O O O O Si Si O O O O Si O Si O Si O Hf Hf O Hf Hf Hf O O Hf Hf O O Hf Hf O Hf O O O O O O O Hf O Hf Hf O O O Hf O O O O O O Hf O O Hf O O O Hf O O O Hf O O O Hf O Hf O O O O O O O Hf Hf O Hf Hf O O O O Ra O O Yb Yb O O O O Ra Ra Yb O Yb O O O Ra", "tags": "000101010101000101100110101010011100000101101001111000110010110010111110122221212221221211212122211112212211221111111222222112211121212112212111111111111111111111", "positions_angstrom": [[4.192, 7.309, 6.468], [10.113, 2.678, 7.144], [5.676, 0.878, 5.346], [3.618, 4.769, 12.039], [7.445, 2.252, 6.851], [4.654, 7.21, 12.473], [2.158, 2.069, 6.622], [5.305, 8.7, 11.964], [2.629, 6.923, 6.24], [10.419, 3.266, 14.502], [1.363, 6.406, 8.568], [2.476, 7.389, 10.859], [7.486, 5.762, 8.802], [6.693, 7.176, 8.689], [5.198, 10.013, 6.165], [8.175, 0.342, 9.931], [8.448, 8.192, 6.601], [7.75, 5.244, 10.27], [8.83, 5.472, 12.642], [10.499, 6.681, 6.201], [5.989, 3.708, 5.478], [2.483, 2.518, 11.261], [0.353, 8.587, 10.058], [3.377, 1.341, 7.418], [7.357, 5.287, 16.334], [1.363, 6.176, 6.941], [8.853, 4.958, 16.886], [5.959, 2.256, 6.228], [4.158, 9.636, 12.618], [1.162, 3.162, 7.304], [6.44, 9.789, 7.186], [7.655, 3.132, 11.755], [1.132, 7.072, 10.054], [9.14, 10.412, 11.208], [8.837, 1.728, 7.449], [5.156, 6.067, 6.108], [8.263, 9.516, 9.004], [6.666, 4.734, 7.848], [5.213, 7.354, 9.306], [0.003, 5.633, 12.504], [4.788, 8.552, 5.562], [5.062, 2.584, 11.539], [4.935, 5.99, 10.144], [4.737, 2.256, 7.328], [6.792, 0.813, 10.625], [1.644, 3.34, 8.86], [6.424, 5.077, 6.254], [6.515, 1.944, 11.764], [6.73, 1.244, 13.198], [3.694, 2.899, 13.759], [0.437, 4.222, 13.249], [8.926, 6.031, 8.119], [8.643, 1.626, 9.056], [3.774, 10.405, 6.834], [3.669, 3.14, 12.158], [7.655, 4.755, 11.778], [4.245, 7.67, 8.065], [7.83, 5.786, 5.753], [5.358, 8.6, 10.356], [1.404, 4.589, 6.617], [0.784, 9.747, 12.448], [0.262, 9.972, 10.947], [8.938, 6.659, 6.608], [8.978, 0.225, 6.836], [9.525, 4.136, 15.628], [2.813, 1.052, 8.915], [0.29, 5.912, 10.919], [1.889, 1.989, 9.85], [0.747, 0.878, 10.244], [4.828, 5.779, 11.745], [6.208, 5.174, 12.395], [8.029, 9.513, 7.394], [2.672, 4.568, 18.738], [9.486, 1.463, 24.227], [4.238, 9.296, 23.126], [0.739, 7.858, 24.651], [5.987, 1.461, 24.228], [9.506, 10.472, 20.499], [9.486, 6.712, 24.226], [4.42, 5.393, 15.86], [2.488, 8.18, 22.834], [7.736, 9.299, 23.13], [2.487, 6.709, 24.223], [4.101, 6.788, 20.656], [0.734, 5.417, 24.593], [0.737, 4.046, 23.125], [7.036, 10.276, 16.986], [7.732, 5.419, 24.6], [2.374, 5.492, 20.496], [4.192, 4.19, 20.889], [7.738, 2.612, 24.654], [6.341, 8.078, 16.261], [5.987, 2.932, 22.838], [1.192, 8.083, 16.705], [7.738, 7.861, 24.654], [4.236, 7.858, 24.652], [7.736, 4.049, 23.128], [1.738, 5.284, 15.728], [5.79, 6.349, 17.133], [6.21, 0.265, 20.547], [3.97, 7.257, 17.648], [2.487, 2.929, 22.833], [4.235, 2.608, 24.652], [0.911, 8.526, 18.581], [7.732, 0.17, 24.602], [9.475, 0.21, 22.643], [3.85, 2.8, 16.878], [4.309, 9.881, 20.952], [0.739, 2.608, 24.651], [2.482, 0.205, 22.641], [2.289, 0.281, 20.554], [6.101, 9.793, 18.789], [2.556, 9.543, 18.953], [2.961, 3.768, 15.426], [0.806, 4.386, 20.974], [0.724, 9.34, 20.985], [8.049, 1.413, 20.282], [0.738, 9.296, 23.126], [9.486, 8.184, 22.838], [5.982, 0.209, 22.642], [0.734, 0.167, 24.595], [4.237, 4.047, 23.125], [2.484, 5.455, 22.641], [7.736, 9.428, 21.036], [9.466, 2.084, 13.986], [5.987, 6.71, 24.227], [5.981, 5.458, 22.64], [5.7, 5.51, 20.504], [9.654, 9.477, 18.722], [1.231, 6.908, 19.619], [4.237, 0.167, 24.598], [5.599, 2.005, 19.736], [5.988, 8.183, 22.839], [8.784, 4.016, 18.222], [9.475, 5.459, 22.641], [4.102, 3.175, 18.842], [7.338, 2.934, 19.19], [9.487, 2.934, 22.838], [2.487, 1.46, 24.225], [2.735, 6.904, 16.14], [4.237, 5.416, 24.597], [5.813, 4.406, 18.62], [2.906, 1.797, 19.514], [0.496, 1.261, 20.234], [9.184, 6.355, 20.195], [8.32, 10.041, 15.4], [0.622, 6.878, 13.322], [4.482, 8.395, 19.329], [2.344, 8.283, 12.748], [7.441, 4.312, 20.805], [6.61, 8.901, 12.913], [7.421, 1.676, 17.513], [6.287, 6.884, 19.101], [0.696, 2.836, 18.247], [9.387, 7.64, 15.191], [8.594, 0.304, 13.459], [5.562, 0.274, 15.875], [5.206, 9.136, 14.641], [9.578, 6.292, 17.364], [3.309, 8.109, 14.725], [1.211, 2.712, 15.324], [6.361, 2.883, 15.256]]}, "structure_after_r2SCAN": {"cell_angstrom": [10.5, 10.5, 30.0], "elements": "Si O O O O O O Si O Si O O Si O Si Si O O O O O O O Si O Si Si Si O Si O O Si O Si O O O Si Si O O O O O O Si Si O O O O O O Si Si O O O O O Si Si O O O O Si O Si O Si O Hf Hf O Hf Hf Hf O O Hf Hf O O Hf Hf O Hf O O O O O O O Hf O Hf Hf O O O Hf O O O O O O Hf O O Hf O O O Hf O O O Hf O O O Hf O Hf O O O O O O O Hf Hf O Hf Hf O O O O Ra O O Yb Yb O O O O Ra Ra Yb O Yb O O O Ra", "tags": "000101010101000101100110101010011100000101101001111000110010110010111110122221212221221211212122211112212211221111111222222112211121212112212111111111111111111111", "positions_angstrom": [[4.192, 7.309, 6.468], [10.113, 2.678, 7.144], [5.676, 0.878, 5.346], [3.586, 4.731, 12.025], [7.445, 2.252, 6.851], [4.649, 7.19, 12.457], [2.158, 2.069, 6.622], [5.284, 8.687, 11.953], [2.629, 6.923, 6.24], [10.205, 3.149, 14.494], [1.363, 6.406, 8.568], [2.442, 7.373, 10.844], [7.486, 5.762, 8.802], [6.693, 7.176, 8.689], [5.198, 10.013, 6.165], [8.152, 0.346, 9.93], [8.448, 8.192, 6.601], [7.742, 5.228, 10.256], [8.781, 5.478, 12.602], [10.499, 6.681, 6.201], [5.989, 3.708, 5.478], [2.411, 2.489, 11.241], [0.28, 8.533, 10.067], [3.377, 1.341, 7.418], [7.125, 5.082, 16.26], [1.363, 6.176, 6.941], [8.588, 4.787, 16.93], [5.959, 2.256, 6.228], [4.117, 9.591, 12.602], [1.162, 3.162, 7.304], [6.44, 9.789, 7.186], [7.603, 3.1, 11.704], [1.094, 7.034, 10.06], [9.101, 10.407, 11.211], [8.837, 1.728, 7.449], [5.156, 6.067, 6.108], [8.263, 9.516, 9.004], [6.666, 4.734, 7.848], [5.213, 7.354, 9.306], [-0.023, 5.541, 12.486], [4.788, 8.552, 5.562], [5.006, 2.58, 11.435], [4.909, 5.987, 10.126], [4.737, 2.256, 7.328], [6.755, 0.799, 10.592], [1.644, 3.34, 8.86], [6.424, 5.077, 6.254], [6.446, 1.932, 11.73], [6.575, 1.215, 13.156], [3.587, 2.754, 13.679], [0.243, 4.079, 13.214], [8.926, 6.031, 8.119], [8.643, 1.626, 9.056], [3.774, 10.405, 6.834], [3.622, 3.095, 12.111], [7.614, 4.716, 11.754], [4.245, 7.67, 8.065], [7.83, 5.786, 5.753], [5.35, 8.603, 10.345], [1.404, 4.589, 6.617], [0.766, 9.751, 12.402], [0.212, 9.955, 10.921], [8.938, 6.659, 6.608], [8.978, 0.225, 6.836], [9.403, 4.037, 15.694], [2.813, 1.052, 8.915], [0.289, 5.832, 10.904], [1.846, 1.966, 9.831], [0.702, 0.836, 10.168], [4.788, 5.753, 11.729], [6.179, 5.159, 12.36], [8.029, 9.513, 7.394], [2.085, 3.952, 18.53], [8.84, 0.938, 24.002], [3.592, 8.772, 22.901], [0.093, 7.333, 24.425], [5.34, 0.936, 24.002], [8.887, 9.992, 20.294], [8.84, 6.188, 24.001], [4.218, 5.014, 15.669], [1.842, 7.655, 22.608], [7.089, 8.774, 22.904], [1.841, 6.184, 23.998], [3.467, 6.225, 20.37], [0.087, 4.892, 24.367], [0.091, 3.521, 22.899], [6.949, 9.843, 17.045], [7.086, 4.894, 24.374], [1.714, 4.929, 20.241], [3.591, 3.64, 20.682], [7.092, 2.087, 24.428], [6.117, 7.711, 16.122], [5.341, 2.407, 22.612], [0.742, 7.763, 16.405], [7.092, 7.336, 24.428], [3.59, 7.333, 24.427], [7.089, 3.524, 22.902], [1.52, 5.012, 15.526], [5.432, 6.002, 16.957], [5.628, -0.198, 20.35], [3.591, 6.923, 17.338], [1.841, 2.404, 22.607], [3.588, 2.084, 24.426], [0.114, 7.85, 18.254], [7.086, -0.355, 24.376], [8.829, -0.315, 22.417], [3.569, 2.377, 16.716], [3.691, 9.377, 20.733], [0.093, 2.083, 24.426], [1.836, -0.32, 22.416], [1.646, -0.322, 20.279], [5.587, 9.321, 18.613], [1.794, 8.837, 18.786], [2.757, 3.505, 15.34], [0.188, 3.85, 20.796], [-0.001, 8.793, 20.793], [7.447, 0.961, 20.275], [0.091, 8.771, 22.9], [8.839, 7.659, 22.613], [5.336, -0.316, 22.416], [0.087, -0.358, 24.369], [3.59, 3.522, 22.899], [1.837, 4.93, 22.415], [7.122, 8.919, 20.834], [9.166, 2.0, 14.048], [5.341, 6.185, 24.001], [5.335, 4.933, 22.415], [5.071, 4.984, 20.288], [8.904, 9.019, 18.441], [0.623, 6.352, 19.4], [3.591, -0.358, 24.372], [5.143, 1.539, 19.488], [5.342, 7.658, 22.613], [8.358, 3.777, 18.193], [8.828, 4.934, 22.416], [3.565, 2.608, 18.692], [6.903, 2.531, 19.119], [8.84, 2.409, 22.613], [1.841, 0.935, 23.999], [2.325, 6.712, 15.87], [3.59, 4.891, 24.371], [5.318, 3.891, 18.458], [2.411, 1.116, 19.201], [-0.083, 0.687, 19.954], [8.515, 6.051, 20.17], [8.147, 9.746, 15.375], [0.612, 6.772, 13.318], [3.884, 7.902, 19.149], [2.261, 8.295, 12.71], [6.853, 3.848, 20.698], [6.607, 8.873, 12.891], [7.348, 1.219, 17.557], [5.729, 6.415, 18.968], [0.133, 2.185, 17.874], [8.787, 7.211, 14.864], [8.353, 0.164, 13.492], [5.506, -0.037, 15.915], [5.067, 8.934, 14.638], [9.221, 6.195, 17.406], [3.152, 7.977, 14.636], [0.993, 2.467, 15.214], [6.119, 2.563, 15.397]]}, "run_times": ["melt and quench of 2 cells with the learned potential PET-MAD, 64 runs (162 atoms): 2,057 to 6,083 s each on 4 vCPUs (AMD EPYC, Intel Xeon).", "r²SCAN relaxation in VASP, 128 runs (162 atoms): 1,213 to 7,098 s each on 16 vCPUs (AMD EPYC, Intel Xeon).", "HSE06 single point in VASP, 4 runs (162 atoms): 1,849 to 2,240 s each on 16 vCPUs (AMD EPYC, Intel Xeon)."]}